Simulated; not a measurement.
{"formula": "Cs3HSe2O8", "space_group": "C2/m", "property": "spin–orbit splittings at the band edges", "method": {"name": "r²SCAN with spin–orbit coupling", "program": "dft", "known_error": "In our tests on 11 semiconductors with no atom heavier than tellurium, r²SCAN's split-off energies were typically 5% under the measured ones (in Carrier and Wei, arXiv:cond-mat/0403409), while its gaps are usually too narrow, and its spin splittings have had only one test against measurement (Sakano et al., arXiv:1205.3005)."}, "notes": ["The bands, and so the gap, were made self-consistent with spin–orbit coupling, with no atom moved.", "The crystal has an inversion, which with time reversal keeps every level twofold, so no band's spins are split.", "Coordinates of k are in the reciprocal axes of the conventional cell.", "The remaining notes are on the crystal's structure and ground state.", "The gap in r²SCAN is typically 20 to 30% too narrow, by our tests."], "values": {"r²SCAN_gap_without_the_coupling_eV": 4.83, "r²SCAN_gap_with_the_coupling_eV": 4.83, "valence_top_at": "near k = (0, 0.5, 0)", "conduction_bottom_at": "Γ", "valence_spin_splitting_meV": 0, "valence_spin_splitting_coefficient_α_eV_Å": 0, "conduction_spin_splitting_meV": 0, "conduction_spin_splitting_coefficient_α_eV_Å": 0}, "structure": {"cell": {"a": 10.932, "b": 6.382, "c": 8.458, "beta": 112.09}, "sites": [["Cs", "2a", 0, 0, 0], ["Cs", "4i", 0.1973, 0, 0.609], ["H", "2b", 0, 0.5, 0], ["Se", "4i", 0.4301, 0, 0.2358], ["O", "4i", 0.2893, 0, 0.2608], ["O", "4i", 0.3961, 0, 0.0214], ["O", "8j", 0.0165, 0.2875, 0.3112]], "relaxed_in": "r²SCAN", "starting_structure": "a calculated one from the Materials Project"}, "ground_state": {"method": "r²SCAN", "program": "dft", "energy_above_hull_meV_per_atom": 0, "magnetic_order": "none"}, "notes_on_the_results": {"notes": ["Without the coupling, neither edge is a threefold level that lies clear of the other bands, so no split-off energy is given."]}, "run_times": {"this_property": ["r²SCAN+SOC single point with band energies (14 atoms, 30 k-points, with a search for the band edges over many further k-points): 21 s on 16 vCPUs (AMD EPYC)."]}}